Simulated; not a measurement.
{"formula": "SrNiAgGe2", "space_group": "I-4m2", "property": "Bader charges", "method": {"name": "r²SCAN, with Bader's analysis of the density", "program": "our DFT code", "known_error": "In our tests on over 100 crystals, our DFT code's and VASP's mean charges of an element differed by 0.01 e in the median, and by about 0.3 e at most, in perchlorates, where our DFT code's match a calculation with all the electrons."}, "notes": ["A Bader charge is not an oxidation state: in a salt it's usually smaller, and in an alloy it also counts how the atoms share the space.", "Our own script averages the atoms' charges, and gives any maximum of the density on a bond between two like atoms of a non-metal or metalloid to those atoms.", "Electrons between the atoms, as in an electride, count as an atom's unless the density has a maximum there."], "values": {"mean_charges_e": {"Sr": 1.39, "Ni": -0.21, "Ag": -0.35, "Ge": -0.41}, "mean_basin_volumes_Å3": {"Sr": 18.2, "Ni": 16.4, "Ag": 20.0, "Ge": 21.4}}, "structure": {"cell": {"a": 4.347, "c": 10.315}, "sites": [["Sr", "2a", 0, 0, 0], ["Ni", "2c", 0, 0.5, 0.25], ["Ag", "2d", 0, 0.5, 0.75], ["Ge", "4e", 0, 0, 0.3745]], "relaxed_in": "r²SCAN", "starting_structure": "a calculated one from the Open Quantum Materials Database"}, "ground_state": {"method": "r²SCAN", "program": "our DFT code", "energy_above_hull_meV_per_atom": 107, "magnetic_order": "none"}, "run_times": {"this_property": ["Our DFT code, r²SCAN single point with Bader charges (5 atoms, 864 k-points): 35 s on 4 vCPUs (Intel Xeon)."]}}